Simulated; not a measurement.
{"step": "SiH3F* → SiH2F* + H*", "face": "Ir(211)", "about": "Part of a network of reactions for the thermal atomic layer deposition of Ir on itself. The slab was cut from the crystal at rev-vdW-DF2's lattice (a = 3.859 Å), and is 8.5 Å thick, with its lowest 50% of atoms held. It has (111) terraces three atoms wide, between (100) steps. In rev-vdW-DF2's tests of this slab with Cl, CO and an adatom, a finer k-mesh than the energies' moved an energy of adsorption by up to 0.008 eV (0.4%), a wider cell (where the site was the same) by 0.009 eV (0.5%), and more held layers by 0.02 eV (1.2%), where the percentages are of those energies' mean size.", "method": "Plane-wave PAW DFT in our DFT code. rev-vdW-DF2 made the structures and vibrations, from starts that learned potentials proposed, and r²SCAN+rVV10, optB88-vdW and RPBE are single points on those structures. optB88-vdW is close kin to rev-vdW-DF2, so their agreement shows little, and RPBE has no dispersion, so it binds large fragments too weakly. A star marks what is adsorbed. Each fragment is alone in its cell on a clean face, where a film that grows is crowded and rough. Energies are electronic, with no zero-point energy unless they say so. The slab is Ir72, with its lowest 36 atoms held, in a cell of 1.09 nm² by 25 Å, with a dipole correction. Its k-mesh is 2×2 shifted for structures and 3×3 shifted for energies, which are extrapolated from a Gaussian smearing of 0.2 eV. Each energy had a search for lower electronic states. rev-vdW-DF2's also tested for a magnet, and the other methods have spin only where it found one. Wavenumbers are with the slab held still, so by the reduced mass the stretch of a bond to one of its atoms is too low, by up to about half where that atom is much the lighter. Reactants and products are each at their lowest found, and apart, from runs that aren't among those timed here. For a metal complex that any cycle doses, a whole silane, H2, O2, O3 and N2O, that is only among the forms in which it lands from the gas. Free molecules and solids were relaxed in rev-vdW-DF2 too, in cells and meshes of their own, and each method has one cutoff for them and the slab. Atoms count as bonded within 1.22 times the sum of their covalent radii plus 0.1 Å, and hollows of different stacking aren't told apart.", "search": "The learned potential PET-MAD began 18 scans and 40 guesses with the bonds half made, and refined the lowest, which it also tried at 24 other places. Another learned potential climbed from 32 copies of the lowest tops. DFT tried 2 of the lowest paths, and a lower one may exist. Moves between sites and conformers are taken to be faster than the step. One calculator jumped between all these structures, which is the likely cause of any warning on its trajectory's energy.", "known_errors": ["Against 15 barriers of small molecules on Ru, Rh, Ir and NiAl, derived from measurements (three are those of functionals that match molecular beams, one of them RPBE), the mean absolute error was 0.41 eV (46% of the mean size) in rev-vdW-DF2, 0.50 (55%) in r²SCAN+rVV10, 0.35 (39%) in optB88-vdW and 0.16 (18%) in RPBE. On average rev-vdW-DF2 put the 7 from the gas 0.56 eV (77%) too low, the 5 splittings on the surface 0.29 eV (31%) too low and the 3 recombinations 0.28 eV (22%) too high. In rev-vdW-DF2, 29 differences between them of over 0.2 eV (0.87 on average) were 58% off, and 86% had the right sign. So rev-vdW-DF2 missed our pass mark (0.2 eV and 25%, with differences under 50% off and 85% right in sign). RPBE met it. Trends between faces are barely tested. No measured case had a halogen, a precursor or a large ligand, or was on Mo or a silicide.", "A random 162 steps were searched again on PET-MAD alone, about three times as hard and from another seed. In rev-vdW-DF2 its top was over 0.1 eV lower (about 14% of a typical barrier) in 24, and that much higher in 11. Only 10 of the lower ones were converged saddles that lead to the products, and those were at most 0.5 eV lower.", "As a test of the program alone, VASP made r²SCAN+rVV10 single points on the same structures for 1099 steps of smaller fragments without spin. Its barriers differed from our DFT code's by a mean 0.004 eV (0.6% of their mean size), and by at most 0.03."], "outcome": "In DFT a rough band between a minimum of the reactants and one of the products showed no saddle above both, so the top is the highest minimum on it.", "top_above_the_reactants_eV": {"rev-vdW-DF2": 0.01, "r²SCAN+rVV10": -0.01, "optB88-vdW": 0.01, "RPBE": 0.02, "range": "0.03 eV, of values near zero (0.02 eV without RPBE)"}, "top_above_the_free_molecule_eV": {"rev-vdW-DF2": -0.32, "r²SCAN+rVV10": -0.47, "optB88-vdW": -0.38, "RPBE": 0.2, "range": "0.67 eV, 196% of their mean size (0.15 eV without RPBE)", "signs": "differ, but only by RPBE's"}, "reaction_energy_eV": {"rev-vdW-DF2": -1.86, "r²SCAN+rVV10": -2.11, "optB88-vdW": -1.73, "RPBE": -1.76, "range": "0.38 eV, 20% of their mean size (0.38 eV without RPBE)", "signs": "agree"}, "rates": {"about": "By transition-state theory, at kT/h over the highest in free energy of the top and the two sides, with no tunnelling, diffusion or count of equivalent paths. Where two fragments meet, a constant is per site, and is to be multiplied by both coverages. The adsorbate's atoms vibrate harmonically on a rigid slab, with imaginary modes and those under 50 cm⁻¹ raised to that, which understates the entropy of what is loosely bound.", "°C": [200, 300, 400], "forward": {"rev-vdW-DF2_zero_point_change_to_the_top_eV": 0.0, "rev-vdW-DF2_prefactor_over_the_top_at_300_°C_per_s": "8.7e+12", "log10_rate_constant_per_s": {"rev-vdW-DF2": [12.8, 12.9, 13.0], "r²SCAN+rVV10": [13.0, 13.0, 13.1], "optB88-vdW": [12.8, 12.9, 12.9], "RPBE": [12.7, 12.8, 12.9], "range": [0.3, 0.2, 0.2], "range_without_RPBE": [0.2, 0.1, 0.2]}}, "backward": {"rev-vdW-DF2_zero_point_change_to_the_top_eV": 0.04, "rev-vdW-DF2_prefactor_over_the_top_at_300_°C_per_s": "1.7e+14", "log10_rate_constant_per_s": {"rev-vdW-DF2": [-6.2, -2.5, 0.1], "r²SCAN+rVV10": [-8.8, -4.6, -1.8], "optB88-vdW": [-4.8, -1.4, 1.0], "RPBE": [-5.2, -1.7, 0.7], "range": [4.0, 3.2, 2.8], "range_without_RPBE": [4.0, 3.2, 2.8]}}, "from_the_gas": {"about": "Of an ideal gas that is trapped at every collision, and then either leaves or takes this step, on 15 sites a nm².", "collisions_per_site_and_s_at_10_Pa": [11000.0, 10000.0, 9600.0], "log10_chance_per_collision": {"rev-vdW-DF2": [0.0, -0.1, -0.1], "r²SCAN+rVV10": [0.0, 0.0, 0.0], "optB88-vdW": [0.0, 0.0, 0.0], "RPBE": [-4.4, -3.8, -3.3], "range": [4.4, 3.8, 3.3], "range_without_RPBE": [0.0, 0.1, 0.1]}}}, "in_rev-vdW-DF2": {"apart": {"SiH3F*": "no bond to the slab", "SiH2F*": "Si to 1 Ir", "H*": "H to 2 Ir"}, "along_the_path": {"before": {"eV_against_the_top_on_the_structures_mesh": 0.0, "parting_Si2–H5_Å": 1.49, "bonded": "no bond to the slab"}, "top": {"eV_against_the_top_on_the_structures_mesh": 0.0, "parting_Si2–H5_Å": 1.49, "bonded": "no bond to the slab"}, "after": {"eV_against_the_top_on_the_structures_mesh": -1.06, "parting_Si2–H5_Å": 2.49, "bonded": "Si to 1 Ir; H to 2 Ir"}}, "at_the_top": {"bonds_to_the_slab_Å": "none, and the nearest contact is 2.71 Å", "own_bonds_Å": {"F1–Si2": 1.64, "Si2–H3": 1.49, "Si2–H4": 1.49, "Si2–H5": 1.49}, "bader_charge_e": -0.02, "bader_charges_e": {"F1": -0.86, "Si2": 2.8, "H3": -0.65, "H4": -0.65, "H5": -0.65}, "work_function_eV": {"clean": 5.53, "with_it": 5.24}, "largest_move_of_a_slab_atom_Å": 0.02, "wavenumbers_cm-1": "34 38 57 80 105 152 667 675 767 885 919 920 2152 2161 2186", "structure_Å": "F1 0.00 0.00 2.58; Si2 -0.95 -1.33 2.73; H3 -1.10 -1.54 4.20; H4 -2.25 -1.04 2.07; H5 -0.25 -2.47 2.08"}}, "notes": ["SiH3F* is taken as it lands from the gas, with no full bond from its Si to the slab. A form with one may be much lower, and may be the one in which it lands on another face.", "In RPBE the reactant lies above the free molecule at this structure, so that method's rates here mean little."], "doubts": ["Some of these results are doubtful; see the notes after them."], "notes_on_the_results": {"doubts": ["SiH2F* has a pose 0.61 eV lower in rev-vdW-DF2 that counts as broken, though its Si–H distance is only 2.14 Å, so its energy depends on where a bond is taken to end.", "On PET-MAD the molecule broke as it landed in 39 of 40 tries, so it probably also has a faster way to split than this one."]}, "run_times": ["a search for a fragment's poses with the learned potential PET-MAD (77 atoms): 276 s on 16 vCPUs (AMD EPYC).", "a search for a step's saddles with the learned potential PET-MAD (77 atoms): 1,241 s on 16 vCPUs (AMD EPYC).", "rev-vdW-DF2 search for a saddle and its ends in our DFT code, with the learned potential PET-MAD choosing the steps, 2 runs (77 atoms): 259 to 1,978 s each on 16 vCPUs (AMD EPYC).", "rev-vdW-DF2 relaxation of a slab in our DFT code (72 atoms): 37 s on 16 vCPUs (AMD EPYC).", "rev-vdW-DF2 single point on a slab in our DFT code, with a search for lower electronic states, 3 runs (72 to 77 atoms): 23 to 320 s each on 16 vCPUs (AMD EPYC).", "r²SCAN+rVV10 single point on a slab in our DFT code, with a search for lower electronic states, 2 runs (72 to 77 atoms): 120 to 158 s each on 16 vCPUs (AMD EPYC).", "optB88-vdW single point on a slab in our DFT code, with a search for lower electronic states, 2 runs (72 to 77 atoms): 48 to 49 s each on 16 vCPUs (AMD EPYC).", "RPBE single point on a slab in our DFT code, with a search for lower electronic states, 2 runs (72 to 77 atoms): 37 to 42 s each on 16 vCPUs (AMD EPYC).", "searches for saddles and their ends with a learned potential, and not DFT (77 atoms): 63 s on one shared H100.", "rev-vdW-DF2 force constants of an adsorbate by finite differences in our DFT code (77 atoms): 620 s on 16 vCPUs (AMD EPYC)."]}